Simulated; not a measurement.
{"formula": "Ba3AgGa", "space_group": "C2/m", "property": "relaxed structure and formation energy", "method": {"name": "r²SCAN", "program": "dft", "known_error": "On alloys and other crystals with few anions or none in our tests, it missed measured formation enthalpies by 0.05 eV per atom and volumes by 1.5% on average. Its competing phases and elements may have used any of our builds. Put on one zero, their energies agreed within 0.13 meV per atom in nine of ten, but about one magnetic run in fifty ended in another state."}, "notes": ["A learned potential took the relaxation's first steps, and DFT finished it. No distortion of lower symmetry was looked for, except any that an order of spins or orbitals brings, so the crystal may be unstable against one.", "The hull is built from a list of measured and predicted phases of these elements, in the same method. Most of those were relaxed by a learned potential and then loosely by DFT, which in a few left the potential's cell as it was.", "In our tests the cohesive energies of 22 transition metals missed by 0.4 eV per atom on average, and a compound carries its elements' errors in proportion.", "The states at the Fermi level are averaged over about 0.1 eV.", "A label such as Ba1 counts that element's sites, in the structure's order.", "The formation energy is relative to bcc Ba, fcc Ag and α-Ga.", "Our list of phases has no other structure of this formula, so none was compared.", "r²SCAN can give a metal moments that are too large, or that the real one lacks, and can choose the wrong order."], "caution": "Some of these results are doubtful; see the notes after them.", "values": {"formation_energy_eV_per_atom": -0.264, "energy_above_hull_meV_per_atom": 43, "cohesive_energy_eV_per_atom": 2.63, "band_gap_eV": 0.0, "states_at_fermi_level_per_eV_per_atom": 0.8, "unenhanced_sommerfeld_coefficient_mJ_per_K2_per_mol_of_atoms": 1.89, "density_g_per_cm3": 4.53, "volume_Å3_per_atom": 43.23, "magnetic_order": "ferromagnetic", "kind_of_order_is_decided_in_this_method": false, "net_moment_μB_per_formula_unit": 0.29, "dimensions_of_bonding": 3, "is_polar": false, "nearest_neighbours_Å": {"Ga–Ga": 2.57, "Ag–Ag": 3.18, "Ba–Ag": 3.41, "Ba–Ga": 3.44}, "neighbours": {"Ba1": "4 Ag at 3.41 Å and 3 Ba (1 at 4.07, 1 at 4.27 and 1 at 4.31 Å)", "Ba2": "3 Ga (2 at 3.48 and 1 at 3.61 Å), 2 Ag at 3.59 Å and 2 Ba at 4.25 and 4.27 Å", "Ba3": "3 Ga (2 at 3.44 and 1 at 3.51 Å), 1 Ag at 3.70 Å and 9 Ba at 4.25 to 4.65 Å", "Ag": "1 Ag at 3.18 Å and 7 Ba (4 at 3.41, 2 at 3.59 and 1 at 3.70 Å)", "Ga": "2 Ga at 2.57 Å (120° apart) and 6 Ba at 3.44 to 3.61 Å"}, "lowest_mixture_of_other_formulas": [{"formula": "Ba8Ga7", "space_group": "P2_13", "share_of_atoms": 0.429, "formation_energy_eV_per_atom": -0.468, "structure_is_from": "the Materials Project"}, {"formula": "BaAg", "space_group": "Pnma", "share_of_atoms": 0.4, "formation_energy_eV_per_atom": -0.267, "structure_is_from": "the Materials Project"}, {"formula": "Ba", "share_of_atoms": 0.171}], "energy_above_that_mixture_meV_per_atom": 43}, "structure": {"cell": {"a": 23.782, "b": 4.454, "c": 8.283, "beta": 99.82}, "sites": [["Ba", "4i", 0.0136, 0, 0.2491], ["Ba", "4i", 0.1831, 0, 0.1431], ["Ba", "4i", 0.359, 0, 0.3555], ["Ag", "4i", 0.4331, 0, -0.0023], ["Ga", "4i", 0.2444, 0, 0.5725]], "relaxed_in": "r²SCAN", "before_relaxation": {"source": "a calculated one from the Alexandria database", "space_group": "C2/m", "cell": {"a": 23.713, "b": 4.502, "c": 8.236, "beta": 100.2}, "sites": [["Ba", "4i", 0.015, 0, 0.2461], ["Ba", "4i", 0.1852, 0, 0.1351], ["Ba", "4i", 0.3593, 0, 0.3589], ["Ag", "4i", 0.4292, 0, 0.0004], ["Ga", "4i", 0.2434, 0, 0.5764]]}}, "notes_on_the_results": {"notes": ["A rougher run with slight opposed spins ended close enough in energy to parallel spins that those may not be the lowest, so the kind of order isn't decided."]}, "run_times": {"relaxation_and_ground_state": ["The learned potential PET-MAD, first guess at the structure, which DFT may not use (10 atoms): 13 s on 4 vCPUs (AMD EPYC).", "r²SCAN single point, 2 runs (10 atoms): 14 s (100 k-points, light settings) and 35 s (25 k-points, spin-polarised) on 4 vCPUs (AMD EPYC).", "r²SCAN single point, 9 runs (spin-polarised, light settings): from 16 s (10 atoms, 100 k-points) to 4.9 min (20 atoms, 48 k-points) on 16 vCPUs, summing to 9.2 min.", "r²SCAN relaxation, 5 runs (10 atoms): from 18 s (225 k-points, 2 steps) to 3.2 min (225 k-points, spin-polarised, 10 steps) on 16 vCPUs (AMD EPYC), summing to 7.9 min.", "r²SCAN single point with band energies (10 atoms, 225 k-points, bands at 180 k-points, spin-polarised): 1.7 min on 16 vCPUs (AMD EPYC).", "Together these used 5.1 vCPU-hours."]}}